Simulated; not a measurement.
{"formula": "Ti3Pd2In3", "space_group": "P-62m", "property": "Bader charges", "method": {"name": "r²SCAN, with Bader's analysis of the density", "program": "our DFT code", "known_error": "In our tests on over 100 crystals, our DFT code's and VASP's mean charges of an element differed by 0.01 e in the median, and by about 0.3 e at most, in perchlorates, where our DFT code's match a calculation with all the electrons."}, "notes": ["A Bader charge is not an oxidation state: in a salt it's usually smaller, and in an alloy it also counts how the atoms share the space.", "Our own script averages the atoms' charges, and gives any maximum of the density on a bond between two like atoms of a non-metal or metalloid to those atoms.", "Electrons between the atoms, as in an electride, count as an atom's unless the density has a maximum there.", "The remaining notes are on the crystal's structure and ground state.", "r²SCAN can give a metal moments that are too large, or that the real one lacks, and can choose the wrong order."], "caution": "The crystal's structure or ground state is in some doubt; see the notes after the results.", "structure": {"cell": {"a": 7.403, "c": 3.055}, "sites": [["Ti", "3f", 0.4061, 0, 0], ["Pd", "2d", "1/3", "2/3", 0.5], ["In", "3g", 0.7603, 0, 0.5]], "relaxed_in": "r²SCAN", "starting_structure": "a calculated one, made by putting other elements into a structure from the Materials Project or the Crystallography Open Database and relaxing it with the learned potential PET-OMat"}, "values": {"mean_charges_e": {"Ti": 1.28, "Pd": -1.38, "In": -0.36}, "mean_basin_volumes_Å3": {"Ti": 11.6, "Pd": 21.3, "In": 22.6}}, "ground_state": {"method": "r²SCAN", "program": "our DFT code", "energy_above_hull_meV_per_atom": 0, "magnetic_order": "ferrimagnetic", "kind_of_order_is_decided_in_this_method": false}, "notes_on_the_results": {"notes": ["The remaining notes are on the crystal's structure and ground state.", "The magnetic order is undecided, since most of the net moment is that of Ti spins, alone or in chains or layers, on which the other spins' couplings largely cancel, and no order was obtained that differs only in that these alternate."]}, "run_times": {"this_property": ["Our DFT code, r²SCAN single point with Bader charges (8 atoms, 768 k-points, spin-polarised): 51 s on 16 vCPUs (AMD EPYC)."]}}